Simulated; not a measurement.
{"formula": "GdCu4Ag", "space_group": "F-43m", "property": "relaxed structure and formation energy", "method": {"name": "r²SCAN", "program": "dft", "known_error": "On alloys and other crystals with few anions or none in our tests, it missed measured formation enthalpies by 0.05 eV per atom and volumes by 1.5% on average. Its competing phases and elements may have used one too. Put on one zero, their energies agreed within 0.13 meV per atom in nine of ten, but about one magnetic run in fifty ended in another state."}, "notes": ["A learned potential took the relaxation's first steps, and DFT finished it. No distortion of lower symmetry was looked for, except any that an order of spins or orbitals brings, so the crystal may be unstable against one.", "The hull is built from a list of measured and predicted phases of these elements, in the same method. Most of those were relaxed by a learned potential and then loosely by DFT, which in a few left the potential's cell as it was.", "In our tests the cohesive energies of 22 transition metals missed by 0.4 eV per atom on average, and a compound carries its elements' errors in proportion.", "The states at the Fermi level are averaged over about 0.1 eV.", "The formation energy is relative to ferromagnetic hcp Gd, fcc Cu and fcc Ag.", "Our list of phases has no other structure of this formula, so none was compared.", "r²SCAN can choose the wrong magnetic order in a metal."], "caution": "Some of these results are doubtful; see the notes after them.", "values": {"formation_energy_eV_per_atom": -0.195, "energy_above_hull_meV_per_atom": 0, "cohesive_energy_eV_per_atom": 3.94, "band_gap_eV": 0.0, "states_at_fermi_level_per_eV_per_atom": 0.46, "unenhanced_sommerfeld_coefficient_mJ_per_K2_per_mol_of_atoms": 1.07, "density_g_per_cm3": 9.58, "volume_Å3_per_atom": 15.0, "magnetic_order": "antiferromagnetic", "kind_of_order_is_decided_in_this_method": false, "net_moment_μB_per_formula_unit": 0.0, "dimensions_of_bonding": 3, "is_polar": false, "nearest_neighbours_Å": {"Cu–Cu": 2.49, "Cu–Ag": 2.95, "Gd–Cu": 2.95}, "neighbours": {"Gd": "12 Cu at 2.95 Å and 4 Ag at 3.08 Å", "Cu": "6 Cu (3 at 2.49 and 3 at 2.54 Å), 3 Ag at 2.95 Å and 3 Gd at 2.95 Å [icosahedron]", "Ag": "12 Cu at 2.95 Å and 4 Gd at 3.08 Å"}, "lowest_mixture_of_other_formulas": [{"formula": "GdCu5", "space_group": "P6/mmm", "share_of_atoms": 0.5, "formation_energy_eV_per_atom": -0.167, "structure_is_from": "the Materials Project"}, {"formula": "GdCu5Ag", "space_group": "Pnma", "share_of_atoms": 0.35, "formation_energy_eV_per_atom": -0.145, "structure_is_by_analogy": true}, {"formula": "Gd2Ag7", "space_group": "Cmcm", "share_of_atoms": 0.15, "formation_energy_eV_per_atom": -0.198, "structure_is_by_analogy": true}], "energy_above_that_mixture_meV_per_atom": -31}, "structure": {"cell": {"a": 7.114}, "sites": [["Gd", "4a", 0, 0, 0], ["Cu", "16e", 0.6237, 0.6237, 0.6237], ["Ag", "4c", 0.25, 0.25, 0.25]], "relaxed_in": "r²SCAN", "before_relaxation": {"source": "a calculated one from the Open Quantum Materials Database", "space_group": "F-43m", "cell": {"a": 7.149}, "sites": [["Gd", "4a", 0, 0, 0], ["Cu", "16e", 0.6237, 0.6237, 0.6237], ["Ag", "4c", 0.25, 0.25, 0.25]]}}, "notes_on_the_results": {"notes": ["The relaxed crystal is itself among the listed phases, one built by analogy with a form of TbCu₄Ag.", "The magnetic order is undecided, since the lowest states are too close to rank with confidence."]}, "run_times": {"relaxation_and_ground_state": ["r²SCAN single point, 5 runs (spin-polarised): from 7 s (6 atoms, 5×5×5 k-mesh) to 38 s (12 atoms, 256 k-points, light settings) on 4 vCPUs (AMD EPYC), summing to 1.7 min.", "r²SCAN single point, 3 runs (spin-polarised): from 24 s (12 atoms, 512 k-points) to 51 s (24 atoms, 128 k-points, light settings) on 16 vCPUs (AMD EPYC), summing to 1.7 min.", "r²SCAN relaxation (6 atoms, 432 k-points, spin-polarised, 6 steps): 16 s on 4 vCPUs (AMD EPYC).", "r²SCAN single point with band energies (12 atoms, 512 k-points, bands at 138 k-points, spin-polarised): 46 s on 16 vCPUs (AMD EPYC).", "Together these used 47 vCPU-minutes."]}}